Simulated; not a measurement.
{"formula": "Cr2MnC2", "space_group": "Cmcm", "property": "altermagnetism and spin splitting", "method": {"name": "r²SCAN", "program": "dft", "known_error": "Its classing of a given order agreed with a second analysis for all 137 antiferromagnets in our tests, so it is as sure as the calculated order and structure."}, "notes": ["In the calculated order, spins are parallel out to 2.51 Å, and opposed in all of the Cr–Cr pairs at 2.66 Å and in none of the Cr–Mn pairs at 2.68 Å. The real crystal's pattern can be another.", "The remaining notes are on the crystal's structure and ground state.", "r²SCAN puts the magnetic metals Cr, Fe and Co too low in energy beside many of their compounds, so one that has been made can seem unstable, most of all where that element is among its competing phases.", "r²SCAN can give a metal moments that are too large, or that the real one lacks, and can choose the wrong order."], "values": {"is_altermagnet": false, "largest_spin_moment_within_a_sphere_μB": 2.02}, "structure": {"cell": {"a": 2.821, "b": 9.155, "c": 7.039}, "sites": [["Cr", "8f", 0, 0.3599, 0.0718], ["Mn", "4c", 0, 0.1017, 0.25], ["C", "4a", 0, 0, 0], ["C", "4c", 0, 0.7456, 0.25]], "relaxed_in": "r²SCAN", "starting_structure": "a calculated one from the Alexandria database"}, "ground_state": {"method": "r²SCAN", "program": "dft", "energy_above_hull_meV_per_atom": 68, "magnetic_order": "antiferromagnetic"}, "notes_on_the_results": {"notes": ["It isn't an altermagnet, since a translation takes one spin's atoms to the other's, which makes the two spins' bands the same at every k-point. None of the orders that were searched is one."]}}